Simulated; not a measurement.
{"formula": "HfTa6Sn6", "space_group": "P6/mmm", "property": "relaxed structure and formation energy", "method": {"name": "r²SCAN", "program": "dft", "known_error": "On alloys and other crystals with few anions or none in our tests, it missed measured formation enthalpies by 0.05 eV per atom and volumes by 1.5% on average. Its competing phases and elements may have used any of our builds. Put on one zero, their energies agreed within 0.13 meV per atom in nine of ten, but about one magnetic run in fifty ended in another state."}, "notes": ["A learned potential took the relaxation's first steps, and DFT finished it. No distortion of lower symmetry was looked for, except any that an order of spins or orbitals brings, so the crystal may be unstable against one.", "The values with spin–orbit coupling rest on a further run, with no atom moved. All the others leave it out.", "The hull is built from a list of measured and predicted phases of these elements, in the same method. Most of those were relaxed by a learned potential and then loosely by DFT, which in a few left the potential's cell as it was.", "In our tests the cohesive energies of 22 transition metals missed by 0.4 eV per atom on average, and a compound carries its elements' errors in proportion.", "The states at the Fermi level are averaged over about 0.1 eV.", "A label such as Sn1 counts that element's sites, in the structure's order.", "The formation energy is relative to hcp Hf, bcc Ta and grey Sn.", "Our list of phases has no other structure of this formula, so none was compared.", "r²SCAN puts grey tin, the reference for Sn, about 0.1 eV per atom too far below white tin, the metal (against the real difference in Mehl et al., arXiv:2010.07168). So a metal's formation energy can be about 0.1 eV too high for each Sn atom, as our fit to measured intermetallics also finds, with a wide scatter. That changes its energy above the hull only where elemental Sn is a competing phase."], "values": {"formation_energy_eV_per_atom": -0.112, "energy_above_hull_meV_per_atom": 1, "cohesive_energy_eV_per_atom": 5.78, "band_gap_eV": 0.0, "states_at_fermi_level_per_eV_per_atom": 0.39, "unenhanced_sommerfeld_coefficient_mJ_per_K2_per_mol_of_atoms": 0.92, "density_g_per_cm3": 12.19, "volume_Å3_per_atom": 20.7, "magnetic_order": "none", "formation_energy_with_spin_orbit_eV_per_atom": -0.121, "band_gap_with_spin_orbit_eV": 0.0, "states_at_fermi_level_with_spin_orbit_per_eV_per_atom": 0.29, "dimensions_of_bonding": 3, "is_polar": false, "nearest_neighbours_Å": {"Ta–Ta": 2.85, "Ta–Sn": 2.88, "Hf–Sn": 3.09}, "neighbours": {"Hf": "8 Sn (2 at 3.09 and 6 at 3.29 Å) and 12 Ta at 3.71 Å", "Ta": "4 Ta at 2.85 Å, 6 Sn (2 at 2.88, 2 at 2.92 and 2 at 2.94 Å) and 2 Hf at 3.71 Å [distorted icosahedron]", "Sn1": "6 Ta at 2.88 Å, 3 Hf at 3.29 Å and 3 Sn at 3.29 Å", "Sn2": "6 Ta at 2.92 Å and 3 Sn at 3.29 Å", "Sn3": "6 Ta at 2.94 Å, 1 Hf at 3.09 Å and 1 Sn at 3.38 Å"}, "lowest_mixture_of_other_formulas": [{"formula": "Ta13Sn3", "space_group": "Pmmm", "share_of_atoms": 0.568, "formation_energy_eV_per_atom": -0.091, "structure_is_from": "our own calculations"}, {"formula": "HfSn2", "space_group": "P6_222", "share_of_atoms": 0.231, "formation_energy_eV_per_atom": -0.264, "structure_is_from": "the Materials Project"}, {"formula": "Sn", "share_of_atoms": 0.201}], "energy_above_that_mixture_meV_per_atom": 1}, "structure": {"cell": {"a": 5.703, "c": 9.556}, "sites": [["Hf", "1a", 0, 0, 0], ["Ta", "6i", 0.5, 0, 0.2477], ["Sn", "2c", "1/3", "2/3", 0], ["Sn", "2d", "1/3", "2/3", 0.5], ["Sn", "2e", 0, 0, 0.3231]], "relaxed_in": "r²SCAN", "before_relaxation": {"source": "a guess, made by putting other elements into another crystal's structure, and relaxing or resizing it with learned potentials", "space_group": "P6/mmm", "cell": {"a": 5.674, "c": 9.667}, "sites": [["Hf", "1a", 0, 0, 0], ["Ta", "6i", 0.5, 0, 0.2471], ["Sn", "2c", "1/3", "2/3", 0], ["Sn", "2d", "1/3", "2/3", 0.5], ["Sn", "2e", 0, 0, 0.3172]]}}, "notes_on_the_results": {"notes": ["The relaxed crystal is itself among the listed phases, one built by analogy with a form of YNb₆Sn₆.", "No lower state came from starting with parallel spins."]}, "run_times": {"relaxation_and_ground_state": ["The learned potential PET-MAD, first guess at the structure, which DFT may not use (13 atoms): 12 s on 4 vCPUs (AMD EPYC).", "r²SCAN single point, 5 runs (13 atoms): from 11 s (48 k-points, spin-polarised) to 26 s (486 k-points) on 4 vCPUs (AMD EPYC), summing to 88 s.", "r²SCAN relaxation (13 atoms, 196 k-points, 6 steps): 12 s on 16 vCPUs (AMD EPYC).", "r²SCAN single point with band energies (13 atoms, 196 k-points, bands at 90 k-points): 16 s on 16 vCPUs (AMD EPYC).", "r²SCAN single point with density of states (13 atoms, 75 k-points, 600-point k-mesh for the density of states): 18 s on 4 vCPUs (AMD EPYC).", "r²SCAN+SOC single point with density of states (13 atoms, 75 k-points, 600-point k-mesh for the density of states): 2.1 min on 16 vCPUs (AMD EPYC).", "Together these used 49 vCPU-minutes."]}}